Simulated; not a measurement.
{"formula": "CaMg2Au2In2", "space_group": "R-3m", "property": "plasma frequency and Fermi velocity", "method": {"name": "r²SCAN", "program": "The DFT code and BoltzTraP2 26.3.1", "known_error": "In our tests on 28 metals, its plasma frequencies missed the measured ones by 13% in the median and were mostly too high, most of all in the magnets Fe and FeSn, at 1.7 and 2.6 times the measured."}, "notes": ["BoltzTraP2 interpolated the bands from 144 irreducible k-points. The sums over the Fermi surface are at 300 K, without spin–orbit coupling. The plasma frequency is Drude's, unscreened. All electrons are taken to have one mean free path λ, which isn't calculated. Correlations that make electrons heavier are left out."], "values": {"plasma_frequency_eV": 5.54, "rms_fermi_velocity_1e5_m_per_s": 8.74, "resistivity_times_mean_free_path_1e-16_ohm_m2": 14.6, "lowest_plasma_frequency_eV": 5.1, "highest_plasma_frequency_eV": 5.74, "resistivity_times_mean_free_path_along_best_axis_1e-16_ohm_m2": 13.9, "resistivity_times_mean_free_path_along_worst_axis_1e-16_ohm_m2": 16.3}, "structure": {"cell": {"a": 4.713, "c": 24.775}, "sites": [["Ca", "3a", 0, 0, 0], ["Mg", "6c", 0, 0, 0.1345], ["Au", "6c", 0, 0, 0.2449], ["In", "6c", 0, 0, 0.4086]], "relaxed_in": "r²SCAN", "starting_structure": "a calculated one from the Alexandria database"}, "ground_state": {"method": "r²SCAN", "program": "dft", "energy_above_hull_meV_per_atom": 73, "magnetic_order": "none"}, "notes_on_the_results": {"notes": ["The plasma frequency is 5.74 eV in the ab plane and 5.10 along c, with a root mean square of 5.54. On their own k-mesh, these sums have 0.35 states per eV and atom at the Fermi level.", "The resistivity times λ is 13.9 × 10⁻¹⁶ Ω m² in the ab plane and 16.3 along c, with a harmonic mean of 14.6."]}, "run_times": {"this_property": ["r²SCAN single point with band energies, 2 runs (7 atoms, 338 k-points): 7 s (bands at 58 k-points) and 11 s (bands at 144 k-points) on 4 vCPUs (AMD EPYC).", "r²SCAN single point with band energies (7 atoms, 338 k-points, bands at 320 k-points): 15 s on 16 vCPUs (AMD EPYC).", "BoltzTraP2, band interpolation and Boltzmann transport, 2 runs (7 atoms, 6 bands): 13 s (58 irreducible k-points) and 13 s (144 irreducible k-points) on 4 vCPUs (AMD EPYC).", "Together these used 6.9 vCPU-minutes."]}}